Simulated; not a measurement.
{"formula": "CaCuPtO4", "space_group": "Imma", "property": "magnetic ordering temperature, exchange couplings and magnons", "method": {"name": "r²SCAN+U (U = 3 eV on Cu) fit to collinear orders' energies, with a classical Monte Carlo", "program": "The DFT code and UppASD 6.0.2", "known_error": "Our tests had too few crystals with such spins to give its error."}, "notes": ["These values belong to the calculated collinear order, which may well not be the real one, and another order would have others.", "The couplings are from the energies of collinear orders, with the relaxed crystal held. 15 runs were made, in cells of up to 28 atoms. The k-meshes have 24 to 48 points.", "Without a U, this fit gave KCuF₃ five times its measured temperature, so with spins on Cu its temperatures may be far too high.", "The model leaves out anisotropy, which can hold a collinear order against a small gain.", "The Curie–Weiss temperature is much rougher than an ordering temperature, and can have the wrong sign where couplings compete.", "A coupling's neighbours are the number of such pairs that an atom of its first site has, on average.", "With the same couplings, quantum spins S would have mean-field and Curie–Weiss temperatures (S + 1)/S times as large as these classical ones.", "With a U the couplings and magnons may still be too strong. Classical spins order too low, which can hide that in the temperature.", "The values leave out spin–orbit coupling.", "The remaining notes are on the crystal's structure and ground state.", "In our tests on ten oxides and oxychlorides of divalent Cu, the gap in r²SCAN with a U missed measured ones by 0.4 eV on average, and was from 1.0 too narrow to 0.4 too wide.", "r²SCAN+U can choose the wrong magnetic order, or give one to a crystal that really has none.", "Where Cu is beyond divalent, the gap and the moments can be false: r²SCAN with a U gave both to LaCuO₃, whose films are paramagnetic metals (Wang et al., arXiv:2504.07369, 2025)."], "caution": "Some of these results are doubtful; see the notes after them.", "values": {"neel_temperature_K": null, "mean_field_temperature_K": null, "curie_weiss_temperature_K": 10, "model_keeps_the_order": false, "magnon_bandwidth_meV": null, "mean_spins_with_what_they_induce_μB": {"Cu": 1.0}, "chief_couplings": [{"pair": "Cu–Cu", "distance_Å": 2.97, "neighbours": 2, "spins": "half opposed", "J_meV": 3.65}, {"pair": "Cu–Cu", "distance_Å": 5.7, "neighbours": 4, "spins": "half opposed", "J_meV": 0.02}, {"pair": "Cu–Cu", "distance_Å": 5.95, "neighbours": 2, "spins": "opposed", "J_meV": -2.37}, {"pair": "Cu–Cu", "distance_Å": 6.25, "neighbours": 2, "spins": "opposed", "J_meV": -0.03}, {"pair": "Cu–Cu", "distance_Å": 6.43, "neighbours": 4, "spins": "half opposed", "J_meV": 0.03}]}, "structure": {"cell": {"a": 5.949, "b": 6.248, "c": 9.541}, "sites": [["Ca", "4e", 0, 0.25, 0.6545], ["Cu", "4c", 0.25, 0.25, 0.25], ["Pt", "4a", 0, 0, 0], ["O", "8h", 0, 0.0407, 0.2111], ["O", "8i", 0.215, 0.25, 0.9914]], "relaxed_in": "r²SCAN+U (U = 3 eV on Cu)", "starting_structure": "a calculated one from the Alexandria database"}, "ground_state": {"method": "r²SCAN+U", "program": "dft", "energy_above_hull_meV_per_atom": 75, "magnetic_order": "antiferromagnetic"}, "notes_on_the_results": {"notes": ["They are fitted to E = −Σ J e·e over pairs of unit vectors, so a positive J favours parallel spins. There are 7 couplings, out to 6.9 Å, which take in those of longer bonds. Of the couplings, 2 are too small to tell from none, and taken as none. The fit misses the energies by 0.02 meV per spin, where those energies span 8.5 meV per spin.", "All of one atom's couplings add up to: Cu +4.79 meV. In such a sum each counts as positive where it favours this order. In the model, parallel spins lie 1.0 meV per spin above this order, with the structure held.", "Cooled in UppASD, the model ends in a spiral or canted state, 0.72 meV per spin below this order. That gain is 23.0% of the cooled state's energy. In that state the Cu–Cu pairs at 2.97 Å that are opposed in this order have a mean cosine of +0.41, and the Cu–Cu pairs at 2.97 Å that are parallel in this order have a mean cosine of +0.41.", "In a classical Monte Carlo (UppASD) the cooled state orders at 3.4 K, against 24 K in mean field. Since that state isn't the collinear order that was calculated, neither of its temperatures is given as a value. Its couplings of over a twentieth of the strongest join the spins only into chains. The Monte Carlo's figure then rests on what little holds the order together, and on the shape of the sample that was simulated, so it isn't given as a value. Whether and where the real crystal orders would also depend on quantum fluctuations and on the anisotropy, which is left out."]}, "run_times": {"this_property": ["r²SCAN+U single point, 6 runs (28 atoms, 30 k-points, spin-polarised): 11 to 21 s each on 16 vCPUs (AMD EPYC), summing to 82 s.", "r²SCAN+U single point, 9 runs (spin-polarised): from 15 s (14 atoms, 48 k-points) to 46 s (28 atoms, 24 k-points) on 4 vCPUs (AMD EPYC), summing to 4.7 min.", "UppASD, classical Heisenberg Monte Carlo temperature scan with the model's ground state (4 spins and 28 couplings per cell, supercells of some thousands of spins): 27 s on 16 vCPUs (AMD EPYC).", "Together these used 48 vCPU-minutes."]}}